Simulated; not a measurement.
{"formula": "BaCO3", "space_group": "Pnma", "property": "barrier to an ion's migration", "of": {"ion": "Ba", "charge": 2, "mechanism": "interstitial", "path": "the easiest that leads in all three directions"}, "method": {"name": "r²SCAN in a supercell, on paths from nudged elastic bands in the learned potential PET-MAD", "program": "The DFT code, with UPET 0.3.1 and ASE 3.30 for the paths", "known_error": "For insulators' own interstitials we have compared only four barriers with measurements, and plain r²SCAN was 0.2 to 0.4 eV too low for F in three fluorites, and 0.06 for Ag in AgBr; the highest of those barriers is about 1.0 eV."}, "notes": ["The barrier is the least energy, above the lowest form of one isolated interstitial, at which the hops that were found join into one network in three directions. The energy to make the interstitial, its binding to other defects, and zero-point motion are left out.", "The supercell has 80 atoms and repeats every 11.0 Å, with the crystal's lattice held. The interstitial is made by adding Ba²⁺, against a uniform background charge, so no polaron goes with it.", "The potential's own figures and the hops' lengths come from structures that the learned potential PET-MAD relaxed and DFT didn't. The potential was trained on r²SCAN, and has no notion of charge.", "The search follows a limited number of forms and hops, and can miss a lower path.", "Fixed settings of the search for hops, unless a run says otherwise: BFGS relaxes the defect's forms to 0.015 eV/Å or for 150 steps, whichever comes first. Each hop is first relaxed halfway along, in up to 5 of the roomiest ways past the atoms in between. Only hops that may bear on a barrier, and a few more, get a band, by one of those ways. Another way gets one only if its middle lies below that band's top, so a lower way can be missed. A band starts with 5 to 9 images between its ends, and has springs of 1 eV/Å² and the improved tangent. FIRE moves it to 0.3 eV/Å or for 25 steps, and then, with its top image climbing and looser limits for the others, to 0.04 eV/Å or for 80 steps. A band that passes a resting place is split there. A top image that hasn't settled is then moved on its own, by BFGS. A hop is given up if its ends relax to other places, if over 0.12 eV/Å is left on its top image, or if an atom jumps over 2.2 Å between images. In a larger cell BFGS relaxes each form and saddle to 0.01 eV/Å or for 110 steps, with a saddle kept from moving along its unstable mode, or along its band if none is found. It counts as lost there if its fastest atom's distance to one of its 4 nearest neighbours changes by over 0.3 Å. Any band still running 120 minutes into the search is stopped, and so is any relaxation at 180 minutes.", "Fixed settings of the denser bands in PET-MAD: up to 12 hops that still have no saddle, and may decide the easiest path or the barrier that was asked for, get such bands from two starts, and keep the lower. Those have 7 to 35 images between their ends, whatever number the run has set, and springs of 5 eV/Å². FIRE moves them whole for up to 250 steps, and only then do their top images climb, by BFGS. They are given up 220 minutes into the search, and in this potential the search's other two limits on time are 180 minutes longer than usual.", "Fixed settings of DFT's correction of a hop: it takes up to 10 quasi-Newton steps, which start from the potential's force constants and move no atom over 0.2 Å. They end once the next is predicted to change the energy by under 0.02 eV, or 0.06 after the last that is allowed, and that change is added. A saddle whose first forces reach 0.15 eV/Å (rms) is also tested by a step off it, if any step is left.", "The remaining notes are on the crystal's structure and ground state.", "The gap in r²SCAN is typically 20 to 30% too narrow, by our tests."], "caution": "Some of these results are doubtful; see the notes after them.", "structure": {"cell": {"a": 6.396, "b": 5.332, "c": 8.948}, "sites": [["Ba", "4c", 0.2458, 0.25, 0.0838], ["C", "4c", 0.0823, 0.25, 0.7441], ["O", "4c", 0.0892, 0.25, 0.6001], ["O", "8d", 0.0825, 0.0406, 0.8163]], "relaxed_in": "r²SCAN", "starting_structure": "a measured one from the Crystallography Open Database"}, "values": {"barrier_in_all_three_directions_eV": 1.04, "hops_calculated_in_DFT": [{"between": "two like interstitial sites", "atoms_move_by_Å": [3.3, 2.59], "saddle_above_the_lowest_form_eV": 1.04}, {"between": "two like interstitial sites", "length_Å": 3.91, "saddle_above_the_lowest_form_eV": 1.05}, {"between": "two like interstitial sites", "atoms_move_by_Å": [3.84, 2.59], "saddle_above_the_lowest_form_eV": 1.23}], "neighbours_of_the_ion_that_moves_farthest": {"at_the_limiting_saddle": "5 O at 2.54 to 2.77 Å and 3 C at 2.91 to 3.35 Å", "nearest_other_atom_there": "O at 2.98 Å", "nearest_O_when_it_is_on_its_lattice_site": "9 at 2.74 to 2.87 Å"}, "by_the_learned_potential_alone": {"barrier_in_all_three_directions_without_size_correction_eV": null, "energies_along_the_limiting_hop_without_size_correction_eV": [0.0, 0.26, 0.75, 1.11, 1.02, 0.74, 0.43, 0.24, 0.01], "limiting_hop_bows_by_Å": 0.7}}, "ground_state": {"method": "r²SCAN", "program": "dft", "energy_above_hull_meV_per_atom": 0, "magnetic_order": "none"}, "notes_on_the_results": {"notes": ["As the potential relaxes it in this supercell, without DFT, the interstitial is at (0.15, 0.25, 0.38), with 7 O at 2.41 to 2.82 Å, 5 C at 3.12 to 3.49 Å and 4 Ba at 3.25 to 3.55 Å.", "The path passes a resting place that DFT didn't calculate, and that the potential, on a structure that it alone relaxed, puts within 0.21 eV of the lowest form. If DFT had it lower than that form, the barrier would be higher by the difference. For the interstitial, DFT's energy is that of a structure which the potential relaxed and DFT didn't, since DFT's forces on it were already small. The path also needs 1 other kind of hop, with a lower saddle, which this calculation left to the potential.", "The barrier isn't corrected for the strain between the defect and its periodic copies, which is often worth 0.1 eV. The potential's correction, from a cell of 320 atoms (17.9 Å), wasn't applied, since not every form and saddle could be followed into that cell. With the larger cell's energies, the potential's own barrier would go from 1.11 to 0.99 eV. No elastic band was run there, and its forms and saddles were only relaxed again, so one of them may have turned into another. By a sum over point charges, the charge's interaction with its copies makes the barrier too high by about 0.4 eV divided by the static permittivity, which wasn't calculated.", "On the potential's interstitial and saddle, r²SCAN found forces of 0.10 eV/Å (rms). Relaxing the saddle in r²SCAN moved atoms by up to 0.06 Å. That took 1 step for the saddle.", "Of 11 candidate hops, the potential has a finished band for 9. The search dropped 1 of the 11 beforehand, for lying over about 5 eV halfway or for sliding to another resting place. With no correction for the cell's size, it has the limiting hop's top at 1.11 eV. The lowest hops that this calculation left to the potential are one in which 2 atoms move together, by 3.31 and 3.30 Å, with its top at 0.54 eV; one of 5.37 Å along ⟨122⟩, at 0.59 eV; one in which 2 atoms move together, by 3.30 and 2.72 Å, at 0.60 eV. Those with no finished band include one of 3.95 Å along ⟨201⟩, whose roughly relaxed middle lies at 1.64 eV.", "The easiest path, which crosses the crystal along b, takes 0.51 eV, by a calculation that rests partly on structures which only the potential relaxed.", "The potential's own barrier has no value, since the top of a hop that may decide the barrier changes from 1.18 to 0.73 eV between supercells of 80 and 320 atoms. Taken as they stand, its energies give 1.11 eV in this supercell.", "In the supercell the potential has 0.54 eV for the saddle that limits its own easiest path, and on the same structures, with no atom moved, a second potential, PET-OMat, has 0.51 eV."]}, "run_times": {"this_property": ["The learned potential PET-MAD, relaxations and nudged elastic bands for an interstitial's hops, then single points of the smaller cell in PET-OMat (81 atoms, at least 9 paths, minima and saddles relaxed again with 321 atoms): 96 min on 16 vCPUs (AMD EPYC).", "The learned potential PET-MAD, finite-difference Hessian to precondition DFT's steps, 4 runs (81 atoms): 59 to 95 s each on 4 vCPUs, summing to 4.7 min.", "r²SCAN single point (81 atoms, 1 k-point, charged cell): 20 s on 4 vCPUs (AMD EPYC).", "r²SCAN single point, 6 runs (81 atoms, 1 k-point, charged cell): 15 to 23 s each on 4 vCPUs (AMD EPYC), summing to 1.9 min.", "Together these used 26 vCPU-hours."]}}